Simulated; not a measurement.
{"formula": "AgCd2GaS4", "space_group": "Pmn2_1", "property": "point defect", "of": {"defect": "Mg on Ga's site"}, "method": {"name": "HSE06 supercell at one k-point, with the atoms held where r²SCAN left them after a search in PBEsol, and corrected for its size", "program": "VASP 6.6.1, with our DFT code for the band gap and the permittivities, and pydefect 0.10.1 for the correction", "known_error": "Only two deep acceptors' levels were checked, which were 0.06 and 0.13 eV deeper than measured."}, "notes": ["Charges from +1 to −1 were calculated, in a supercell of 48 atoms whose images lie 9.6 Å apart. There, at one mean-value k-point, away from Γ, VASP relaxed eight defect structures with PBEsol, and then, with r²SCAN, the best at each charge that the defect held. A relaxation stops, often at its first step in the second functional, once it is predicted to gain under 4 meV more in the first or 8 meV in the second, and that gain is counted. One that runs out of steps may have up to 50 meV left. The size correction (after Kumagai and Oba) uses a static permittivity of 8.8 to 9.2 by axis.", "This Mg has no valence electron left to give once the defect's charge is −1, so at +1 the further holes are on the host's atoms, some of which may have formed a new bond. Only the nearest neighbours are listed, so longer bonds may be left out.", "The remaining notes are on the crystal's structure and ground state.", "r²SCAN puts Cu's and Ag's filled d levels too high, so such a compound's gap is typically 0.6 to 1.1 eV too narrow, and can close."], "caution": "Some of these results are doubtful; see the notes after them.", "values": {"host_band_gap_eV": 2.22, "stable_charges": null, "transition_levels": [{"charges": "+1/0", "above_valence_band_eV": null, "below_conduction_band_eV": null}, {"charges": "0/-1", "above_valence_band_eV": null, "below_conduction_band_eV": null}]}, "structure": {"cell": {"a": 8.178, "b": 6.926, "c": 6.631}, "sites": [["Ag", "2a", 0, 0.1596, 0], ["Cd", "4b", 0.2472, 0.3239, 0.496], ["Ga", "2a", 0, 0.8228, 0.4998], ["S", "2a", 0, 0.1338, 0.6146], ["S", "2a", 0, 0.8201, 0.1557], ["S", "4b", 0.2324, 0.6749, 0.6125]], "relaxed_in": "r²SCAN", "starting_structure": "a measured one from the Crystallography Open Database"}, "ground_state": {"method": "r²SCAN", "program": "our DFT code", "energy_above_hull_meV_per_atom": 0, "magnetic_order": "none"}, "notes_on_the_results": {"notes": ["VASP then ran HSE06 on four of the defect's structures and on the perfect cell, with the atoms held. Those are the states that were stable in r²SCAN or might become so, and the hybrid hasn't tested any other charge. The valence-band top is the perfect cell's highest level, moved by r²SCAN's step from its k-point to the true top, and the gap of 2.2 eV is HSE06's by our DFT code.", "As the Fermi level rises through the gap, the defect's charge seems to go from +1 to 0, then −1. (+1/0) isn't settled: at a charge of 0, the study in r²SCAN, with self-interaction taken out, traps its hole, and the hybrid binds it less than that study does, and by under 0.6 eV if at all, on a structure from that study. The charge of +1 may not be stable at all, since the state at a charge of 0 may lie lower. (0/−1) isn't settled: at a charge of 0, the study in r²SCAN, with self-interaction taken out, traps its hole, and the hybrid binds it less than that study does, and by under 0.6 eV if at all, on a structure from that study. Whatever that state's energy, the charges +1 and −1 cross 0.18 eV above the valence-band top and 2.04 eV below the conduction-band bottom, so the acceptor level is at least that deep.", "Counting from the valence-band top, the study from r²SCAN's energies, in the same gap, has (0/−1) at 0.58 eV.", "At a charge of −1, it has 4 S at 2.40 Å, where Ga had 4 S at 2.28 Å. At a charge of +1, it has 4 S at 2.32 to 2.46 Å, where Ga had 4 S at 2.28 Å, and lies 0.5 Å off the site, and 2 S atoms have moved 0.8 to 0.9 Å off their sites.", "These further numbers aren't settled. A state at a charge of 0 isn't counted, since a carrier is bound less than in r²SCAN with its self-interaction taken out. If it is counted, then by HSE06's own states, at +1, 0 and −1, (+1/0) lies 0.09 eV above the valence-band top, and (0/−1) lies 0.28 eV above the valence-band top."]}, "run_times": {"this_property": ["Our DFT code, r²SCAN single point (16 atoms, 36 k-points): 11 s on 4 vCPUs (AMD EPYC).", "Our DFT code, HSE06 single point (16 atoms, 36 k-points): 1.9 min on 16 vCPUs (AMD EPYC).", "Our DFT code, r²SCAN single point with band energies (16 atoms, 54 k-points, bands at 4 k-points): 26 s on 4 vCPUs (AMD EPYC).", "Our DFT code, r²SCAN DFPT Γ-point phonons, permittivity and Born charges with their ground state (16 atoms, 48 k-points, 180-point k-mesh for the density and further k-points of its own for the field's response): 3.2 min on 16 vCPUs (AMD EPYC).", "pydefect, finite-size charge corrections, 14 runs: 2 to 3 s each on 4 vCPUs (AMD EPYC), summing to 34 s.", "Its runs, timed or not, include those on the perfect crystal, and the semilocal search for the defect's structures."]}}